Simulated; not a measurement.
{"formula": "Li3Tc2O6", "space_group": "C2/m", "property": "relaxed structure and formation energy", "method": {"name": "r²SCAN", "program": "dft", "known_error": "On oxides and halides in our tests, it missed measured formation enthalpies by 0.07 eV per atom and volumes by 1% on average. Its competing phases and elements may have used any of our builds. Put on one zero, their energies agreed within 0.13 meV per atom in nine of ten, but about one magnetic run in fifty ended in another state."}, "notes": ["A learned potential took the relaxation's first steps, and DFT finished it. No distortion of lower symmetry was looked for, except any that an order of spins or orbitals brings, so the crystal may be unstable against one.", "The hull is built from a list of measured and predicted phases of these elements, in the same method. Most of those were relaxed by a learned potential and then loosely by DFT, which in a few left the potential's cell as it was.", "In our tests the cohesive energies of 22 transition metals missed by 0.4 eV per atom on average, and a compound carries its elements' errors in proportion.", "The density takes Tc's mass number as 98.", "A label such as Li1 counts that element's sites, in the structure's order.", "The formation energy is relative to bcc Li, hcp Tc and O₂ molecules.", "Our list of phases has no other structure of this formula, so none was compared.", "Technetium has no stable isotope, so this crystal is radioactive.", "Its gap is called direct or indirect in the zone of the magnetic cell, which is twice as large as the crystal's primitive cell and folds its bands.", "r²SCAN can choose the wrong magnetic order, or give one to a crystal that really has none."], "caution": "Some of these results are doubtful; see the notes after them.", "values": {"formation_energy_eV_per_atom": -1.889, "energy_above_hull_meV_per_atom": 55, "cohesive_energy_eV_per_atom": 5.01, "band_gap_eV": 0.19, "gap_is_direct": false, "least_direct_gap_eV": 0.24, "density_g_per_cm3": 4.9, "volume_Å3_per_atom": 9.63, "magnetic_order": "antiferromagnetic", "kind_of_order_is_decided_in_this_method": true, "net_moment_μB_per_formula_unit": 0.0, "dimensions_of_bonding": 3, "is_polar": false, "nearest_neighbours_Å": {"Tc–O": 1.95, "Li–O": 2.05}, "neighbours": {"Li1": "6 O (2 at 2.05 and 4 at 2.08 Å) [LiO₆ octahedron, angles 83 to 97°]", "Li2": "6 O (2 at 2.07, 2 at 2.13 and 2 at 2.14 Å) [LiO₆ octahedron, angles 81 to 103°]", "Tc": "6 O (2 at 1.95, 2 at 1.97 and 2 at 2.04 Å) and 1 Tc at 2.47 Å [TcO₆ octahedron, angles 77 to 102°]", "O1": "2 Tc at 1.97 Å and 3 Li (1 at 2.05 and 2 at 2.07 Å)", "O2": "2 Tc at 1.95 and 2.04 Å and 3 Li (1 at 2.08, 1 at 2.13 and 1 at 2.14 Å)"}, "shortest_distances_of_other_pairs_Å": {"Li–Li": 2.8, "Li–Tc": 2.82}, "lowest_mixture_of_other_formulas": [{"formula": "Li2TcO3", "space_group": "C2/m", "share_of_atoms": 0.727, "formation_energy_eV_per_atom": -2.017, "structure_is_from": "our own calculations"}, {"formula": "LiTcO4", "space_group": "P-1", "share_of_atoms": 0.182, "formation_energy_eV_per_atom": -1.792, "structure_is_by_analogy": true}, {"formula": "TcO2", "space_group": "P2_1/c", "share_of_atoms": 0.091, "formation_energy_eV_per_atom": -1.667, "structure_is_from": "the Materials Project"}], "energy_above_that_mixture_meV_per_atom": 55}, "structure": {"cell": {"a": 5.07, "b": 8.565, "c": 5.069, "beta": 105.68}, "sites": [["Li", "2a", 0, 0, 0], ["Li", "4h", 0, 0.1637, 0.5], ["Tc", "4g", 0, 0.356, 0], ["O", "4i", 0.2533, 0, 0.7457], ["O", "8j", 0.2379, 0.1815, 0.2138]], "relaxed_in": "r²SCAN", "before_relaxation": {"source": "a calculated one from the Open Quantum Materials Database", "space_group": "C2/m", "cell": {"a": 5.078, "b": 8.551, "c": 5.048, "beta": 106.69}, "sites": [["Li", "2a", 0, 0, 0], ["Li", "4h", 0, 0.1664, 0.5], ["Tc", "4g", 0, 0.3594, 0], ["O", "4i", 0.2464, 0, 0.7362], ["O", "8j", 0.2403, 0.1799, 0.218]]}}, "notes_on_the_results": {"notes": ["Through its 6 O, Li1 shares edges with 4 Li and 6 Tc, and corners with 4 Li (Li–O–Li 169°). Through its 6 O, Li2 shares edges with 5 Li and 4 Tc, and corners with 2 Li (Li–O–Li 169°) and 4 Tc. Through its 6 O, Tc shares edges with 7 Li and 3 Tc, and corners with 4 Li.", "In its magnetic order, a distortion strains the crystal by up to 0.3% and shifts atoms by up to 0.04 Å, which is averaged out in the structure that is given. Before that averaging, Tc has 6 O at 1.94 to 2.04 Å.", "Without a U, the gap in r²SCAN of a compound with moments on an open d shell can be several times too narrow."]}, "run_times": {"relaxation_and_ground_state": ["The learned potential PET-MAD, first guess at the structure, which DFT may not use (11 atoms): 23 s on 4 vCPUs (AMD EPYC).", "r²SCAN single point, 13 runs (11 atoms): from 11 s (192 k-points, light settings) to 30 s (192 k-points, spin-polarised, light settings) on 4 vCPUs (Intel Xeon), summing to 3.5 min.", "r²SCAN single point, 23 runs (spin-polarised): from 6 s (22 atoms, 96 k-points, light settings) to 65 s (22 atoms, 440 k-points) on 16 vCPUs (Intel Xeon), summing to 5.5 min.", "r²SCAN relaxation, 9 runs (spin-polarised): from 24 s (11 atoms, 360 k-points, 9 steps) to 96 s (22 atoms, 192 k-points, 9 steps) on 16 vCPUs (Intel Xeon), summing to 6.2 min.", "r²SCAN single point with band energies, 4 runs (22 atoms, 192 k-points, spin-polarised): from 24 s (bands at 15 k-points) to 47 s (bands at 348 k-points) on 16 vCPUs (Intel Xeon), summing to 2.4 min.", "Together these used 4.0 vCPU-hours."]}}